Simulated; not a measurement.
{"formula": "Cd4OS3", "space_group": "Pmn2_1", "property": "spin–orbit splittings at the band edges", "method": {"name": "r²SCAN with spin–orbit coupling", "program": "dft", "known_error": "In our tests on 11 semiconductors with no atom heavier than tellurium, r²SCAN's split-off energies were typically 5% under the measured ones (in Carrier and Wei, arXiv:cond-mat/0403409), while its gaps are usually too narrow, and its spin splittings have had only one test against measurement (Sakano et al., arXiv:1205.3005)."}, "notes": ["The bands, and so the gap, were made self-consistent with spin–orbit coupling, with no atom moved.", "The remaining notes are on the crystal's structure and ground state.", "The gap of an oxide of Zn, Cd, In or tetravalent Sn in r²SCAN is often half the real one."], "structure": {"cell": {"a": 8.03, "b": 6.96, "c": 6.507}, "sites": [["Cd", "2a", 0, 0.1262, 0], ["Cd", "2a", 0, 0.8214, 0.4485], ["Cd", "4b", 0.2285, 0.6793, 0.0023], ["O", "2a", 0, 0.8263, 0.1096], ["S", "2a", 0, 0.1543, 0.6091], ["S", "4b", 0.2465, 0.3294, 0.1117]], "relaxed_in": "r²SCAN", "starting_structure": "a calculated one from the Alexandria database"}, "values": {"r²SCAN_gap_without_the_coupling_eV": 1.14, "r²SCAN_gap_with_the_coupling_eV": 1.14, "valence_top_at": "Γ", "conduction_bottom_at": "Γ", "valence_spin_splitting_meV": 0, "valence_spin_splitting_coefficient_α_eV_Å": "under 0.05", "conduction_spin_splitting_meV": 0, "conduction_spin_splitting_coefficient_α_eV_Å": "under 0.05"}, "ground_state": {"method": "r²SCAN", "program": "dft", "energy_above_hull_meV_per_atom": 37, "magnetic_order": "none"}, "notes_on_the_results": {"notes": ["Without the coupling, neither edge is a threefold level that lies clear of the other bands, so no split-off energy is given.", "Spins at the valence edge: the band's two branches lie within 1 meV of each other. Near Γ they have no splitting that is linear in k, or one with a coefficient under 0.05 eV Å.", "Spins at the conduction edge: the band's two branches lie within 1 meV of each other. Near Γ they have no splitting that is linear in k, or one with a coefficient under 0.05 eV Å."]}, "run_times": {"this_property": ["r²SCAN+SOC single point with band energies (16 atoms, 36 k-points, with a search for the band edges over many further k-points): 54 s on 16 vCPUs (AMD EPYC)."]}}